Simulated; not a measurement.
{"formula": "CaYNiO4", "space_group": "I4mm", "property": "plasma frequency and Fermi velocity", "method": {"name": "r²SCAN+U (U = 2.4 eV on Ni)", "program": "The DFT code and BoltzTraP2 26.3.1", "known_error": "In our tests on 28 metals, its plasma frequencies missed the measured ones by 13% in the median and were mostly too high, most of all in the magnets Fe and FeSn, at 1.7 and 2.6 times the measured."}, "notes": ["BoltzTraP2 interpolated the bands from 625 irreducible k-points. The sums over the Fermi surface are at 300 K, without spin–orbit coupling. The plasma frequency is Drude's, unscreened. All electrons are taken to have one mean free path λ, which isn't calculated. Correlations that make electrons heavier are left out.", "These figures depend on the U, and this method can leave a real Mott insulator metallic.", "These are the figures of the magnetic order that is given, and can change much with that order.", "The remaining notes are on the crystal's structure and ground state.", "r²SCAN+U can choose the wrong magnetic order, or give one to a crystal that really has none."], "caution": "The crystal's structure or ground state is in some doubt; see the notes after the results.", "structure": {"cell": {"a": 3.702, "c": 11.752}, "sites": [["Ca", "2a", 0, 0, 0], ["Y", "2a", 0, 0, 0.2805], ["Ni", "2a", 0, 0, 0.637], ["O", "2a", 0, 0, 0.4664], ["O", "2a", 0, 0, 0.8092], ["O", "4b", 0, 0.5, 0.1487]], "relaxed_in": "r²SCAN+U (U = 2.4 eV on Ni)", "starting_structure": "a guess, made by putting other elements into a known structure and scaling its cell"}, "values": {"plasma_frequency_eV": 2.12, "rms_fermi_velocity_1e5_m_per_s": 3.99, "resistivity_times_mean_free_path_1e-16_ohm_m2": 47.2, "lowest_plasma_frequency_eV": 0.84, "highest_plasma_frequency_eV": 2.52, "resistivity_times_mean_free_path_along_best_axis_1e-16_ohm_m2": 33.7, "resistivity_times_mean_free_path_along_worst_axis_1e-16_ohm_m2": 240, "spin_polarisation_of_current_percent": 100}, "ground_state": {"method": "r²SCAN+U", "program": "dft", "energy_above_hull_meV_per_atom": 59, "magnetic_order": "ferromagnetic", "kind_of_order_is_decided_in_this_method": false}, "notes_on_the_results": {"notes": ["The plasma frequency is 2.52 eV in the ab plane and 0.84 along c, with a root mean square of 2.12.", "The resistivity times λ is 33.7 × 10⁻¹⁶ Ω m² in the ab plane and 240 along c, with a harmonic mean of 47.2.", "The mean plasma frequency is 2.12 eV for the majority spin and 0.00 eV for the minority spin, which add in squares. In these sums the two spins have 0.12 and 0.00 states per eV and atom. With one relaxation time, the current's spin polarisation is 100%, in favour of the majority spin.", "The remaining notes are on the crystal's structure and ground state.", "The magnetic order is undecided, since the lowest states are too close to rank with confidence.", "The Ni ions lie on a symmetry axis and, by a rough count from the net moment, may have their d level partly filled, and no run started from a Jahn–Teller distortion that alternates from ion to ion. So r²SCAN+U could have missed a gap that needs such a distortion, or an order of the orbitals or charges.", "The crystal comes out as a metal with its U, which suits insulators: a U favours moments, and an order of charges or orbitals that would open a gap can be missed."]}, "run_times": {"this_property": ["r²SCAN+U single point with band energies, 5 runs (7 atoms, 1,200 k-points, spin-polarised): from 12 s (bands at 100 k-points) to 20 s (bands at 320 k-points) on 16 vCPUs (AMD EPYC), summing to 87 s.", "BoltzTraP2, band interpolation and Boltzmann transport, 3 runs (7 atoms, 2 bands): from 3 s (100 irreducible k-points) to 6 s (625 irreducible k-points) on 4 vCPUs (AMD EPYC), summing to 13 s.", "Together these used 24 vCPU-minutes."]}}